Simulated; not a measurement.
{"property": "core-level binding energies and their shifts (XPS)", "surface": "bare Ni(111)", "species": "What this step leaves on the surface.", "step": "Dissociative adsorption, on bare Ni(111): Ti(NMe₂)₄ dissociates at its bond to NMe₂", "equation": "Ti(NMe₂)₄ → Ti(NMe₂)₃* + NMe₂*", "notation": "A star marks what is bound to the surface. NMe₂ is dimethylamido.", "molecules": ["Ti(NMe₂)₄, tetrakis(dimethylamido)titanium (TDMAT)"], "structure_from": "r²SCAN+rVV10 in our DFT code relaxed it, after a search with a learned potential. In that functional the step's energy is -2.49 eV, where a negative one is downhill. That doesn't show that the step occurs, and the product may have lower forms.", "series": ["Core levels after a step on several surfaces: Ti(NMe₂)₄ dissociates at its bond to NMe₂, changing the surface", "Core levels after a step on bare Ni(111): TiL₄ dissociates at its bond to L, changing the ligand L"], "slab": "The slab was cut from the bulk crystal, with 4 atomic layers. The lowest 2 are held at the bulk's places. Here its cell has 64 Ni, Ti, 8 C, 4 N and 24 H in all, on 0.83 nm², which makes 1.20 of the added species per nm².", "definition": "A binding energy is the energy that takes one electron out of that atom's core shell, with the other electrons relaxed and the nuclei held, as in the main line of an X-ray photoelectron spectrum (XPS). It counts from the Fermi level. For a shift from a gas, the clean face's work function is added. A shift is this line less the other, so that a positive one is a higher binding energy. Its initial-state part is the change in the depth of the shell's Kohn–Sham level without a hole, and its final-state part is the rest, which is negative where the hole is better screened. Satellites, multiplets and vibrations are left out.", "method": "Plane-wave PAW DFT in VASP 6.6.1, in r²SCAN, RPBE and PBEsol, all on that one structure, with a cutoff of 450 eV, real-space projectors, Gaussian smearing of 0.15 eV, a shifted 3×3 mesh, and the Coulomb kernel cut off across the vacuum. The PAW files are Ni, Ti_sv, C, N_GW and H. Each energy is the difference of two self-consistent total energies, with and without the hole (ΔSCF). The hole is spherical and has no spin, and the rest of the core is frozen. The runs are spin-polarised, with a free moment. The electron goes to the Fermi level. Our own classical correction, for a charge and its mirror image with the calculated dipole, takes out the repulsion of the hole's periodic images. Charges are Bader's, from critic2, and count the hole's own. They're only a rough guide to a shift, since a hole makes its atom's basin swell, and the border between two atoms of one element moves easily. So a species' gain of Bader electrons overstates what the hole draws from the slab, most of all where its atom is bonded to the surface. A bond here is a distance within about 0.4 Å of the sum of two covalent radii.", "scale": "The calculation gives only differences, so each functional is made to match one measured line of each element, which no shift depends on: Ti 2p3/2 at 453.8 eV from the Fermi level in titanium (as given by the X-Ray Data Booklet); N 1s at 405.52 eV in NH3 gas (as given by Jana and Herbert, 2023); C 1s at 290.84 eV in CH4 gas (as given by Wang and Chong, 2025); Ni 2p3/2 at 852.8 eV from the Fermi level in NiAl (as given by Hsu et al., 1988).", "known_errors": "Our lab check was on faces of metals, clean and with atoms or small molecules. r²SCAN missed 19 measured shifts of the substrate's own top atoms by 0.07 eV on average, or 20% of their mean size (RPBE by 0.06 eV and PBEsol by 0.06 eV), and by 0.1 at most, and had the right sign in 15 of the 15 of 0.2 eV or more. It missed 34 binding energies by 0.20 eV on average, or 0.05% (RPBE by 0.26 eV and PBEsol by 0.27 eV), and by 0.7 at most. In a change of those from one species or surface to another it missed by 0.29 eV, or 23% of the changes' mean size. That met our own marks. It had no case like this one, with such a species on this sort of substrate, so these values' errors may be larger. A transition metal's own line in a compound is less sure: r²SCAN missed 6 measured shifts of Ti, Cr, Fe and Co between gases by 0.45 eV on average, or 18% (HSE06 by 0.30 eV). The scale of Ti and Ni is set in a metallic crystal, and carries over to other materials less well. On such scales r²SCAN's binding energies of gases were off from measurements by -0.1 to +0.1 eV for Sn, -1.2 to -0.3 eV for Ti, -1.1 to -0.3 eV for Cr, +0.3 to +0.4 eV for Fe and +0.2 to +0.9 eV for Co (at most 0.3%), and no other element was tested. A distance between such a line and another element's has that error too, and shifts between like compounds should be surer. On the molecules by which we chose the PAW files, r²SCAN's shifts differed on average from those of all-electron PySCF, whose whole core relaxes, by 0.09 eV for Ti (3%; 3 molecules; 0.10 eV in the final-state part alone), 0.04 eV for N (1%; 8 molecules; 0.02 eV in the final-state part alone), 0.05 eV for C (1%; 10 molecules; 0.03 eV in the final-state part alone) and 0.08 eV for Ni (8%; 3 molecules; 0.23 eV in the final-state part alone). In tests on Al, Cu or Ru, a line moved by 0.02 eV on average and 0.07 at most with the holes twice as far apart, at the same coverage (6 holes, in PBEsol); by 0.01 eV on average and 0.02 at most with a finer k-mesh (6 holes, in PBEsol); by 0.04 eV on average and 0.14 at most with a cutoff of 600 eV and exact projectors (6 holes, in r²SCAN). At the top of a tall species the holes' distance moved one by 0.11 eV. No thicker slab of a metal was tested. No shift of a surface species from a free molecule was checked against measurements, and such a one also has the error of the face's vacuum level. The lines are for this coverage, and include the field of the species in the other cells. In three PBEsol tests outside metals, a quarter of the coverage moved a line by 0.14 to 0.37 eV, or 14 to 27% of the species' change to the vacuum level. A line also depends on its structure: bonds 0.02 Å shorter moved one molecule's Hf 4f by 0.22 eV.", "substrate": {"about": "Its own lines are of a hole in a supercell of 27 atoms of the bulk crystal, at the slab's calculated lattice. The scales' crystals have lattices of their own, so even a pure metal's line can differ a little from the one that sets its scale.", "binding_energy_eV": {"Ni 2p3/2": {"r²SCAN": 852.14, "RPBE": 852.08, "PBEsol": 852.1}}, "clean_face's_work_function_eV": {"r²SCAN": 4.94, "RPBE": 4.91, "PBEsol": 5.32}, "work_function_with_the_species_in_r²SCAN_eV": 3.24}, "lines": [{"line": "Ti 2p3/2", "atom": "Ti1", "which_is": "Ti in C6H18N3Ti, bonded to 3 N, and to 2 Ni of the surface", "atoms_like_it_with_itself": 1, "bond_lengths_ang": {"N": [1.91, 1.93, 2.03], "surface Ni": [2.41, 3.04]}, "height_over_the_clean_face's_outermost_heavy_atom_ang": 2.3, "doubt": "So cases with and without spin compare poorly. ", "binding_energy_eV": {"r²SCAN": 454.74, "RPBE": 454.84, "PBEsol": 454.85}, "shifts": [{"from": "free Ti(NMe2)4's Ti bonded to 4 N", "eV": {"r²SCAN": -0.9, "RPBE": -0.65, "PBEsol": -0.13}, "initial-state_part_in_r²SCAN_eV": 2.09, "final-state_part_in_r²SCAN_eV": -2.99}], "in_r²SCAN": {"bader_charge_without_and_with_the_hole_e": [1.85, 1.48], "species'_gain_of_bader_electrons_with_the_hole": 1.13, "moment_without_and_with_the_hole_muB": [-0.1, 1.34], "correction_for_the_hole's_images_already_included_eV": 0.0}}, {"line": "N 1s", "atom": "N2", "which_is": "N in C2H6N, bonded to 2 C, and to 2 Ni of the surface", "atoms_like_it_with_itself": 1, "bond_lengths_ang": {"C": [1.46, 1.46], "surface Ni": [1.97, 1.97]}, "height_over_the_clean_face's_outermost_heavy_atom_ang": 1.7, "binding_energy_eV": {"r²SCAN": 398.09, "RPBE": 398.16, "PBEsol": 398.33}, "shifts": [{"from": "free Ti(NMe2)4's N bonded to 2 C and Ti", "eV": {"r²SCAN": 0.19, "RPBE": 0.3, "PBEsol": 0.66}, "initial-state_part_in_r²SCAN_eV": 2.59, "final-state_part_in_r²SCAN_eV": -2.4}], "in_r²SCAN": {"bader_charge_without_and_with_the_hole_e": [-1.11, -1.15], "species'_gain_of_bader_electrons_with_the_hole": 0.7, "correction_for_the_hole's_images_already_included_eV": -0.01}}, {"line": "C 1s", "atom": "C3", "which_is": "C in C2H6N, bonded to 3 H and N", "atoms_like_it_with_itself": 2, "bond_lengths_ang": {"H": [1.09, 1.1, 1.1], "N": [1.46]}, "height_over_the_clean_face's_outermost_heavy_atom_ang": 2.6, "binding_energy_eV": {"r²SCAN": 285.06, "RPBE": 285.01, "PBEsol": 284.97}, "shifts": [{"from": "free Ti(NMe2)4's C bonded to 3 H and N (the mean of 8 such atoms, at 290.83 eV in r²SCAN, which lie from 290.77 to 290.88)", "eV": {"r²SCAN": -0.83, "RPBE": -0.83, "PBEsol": -0.51}, "initial-state_part_in_r²SCAN_eV": 1.47, "final-state_part_in_r²SCAN_eV": -2.3}], "in_r²SCAN": {"bader_charge_without_and_with_the_hole_e": [0.34, -0.77], "species'_gain_of_bader_electrons_with_the_hole": 0.61, "range_of_the_like_atoms'_initial-state_shifts_from_this_one_eV": [0.0, 0.32], "correction_for_the_hole's_images_already_included_eV": -0.02}}, {"line": "N 1s", "atom": "N4", "which_is": "N in C6H18N3Ti, bonded to 2 C and Ti, and to Ni of the surface", "atoms_like_it_with_itself": 1, "bond_lengths_ang": {"C": [1.46, 1.46], "Ti": [2.03], "surface Ni": [2.05]}, "height_over_the_clean_face's_outermost_heavy_atom_ang": 2.3, "binding_energy_eV": {"r²SCAN": 398.36, "RPBE": 398.34, "PBEsol": 398.47}, "shifts": [{"from": "free Ti(NMe2)4's N bonded to 2 C and Ti", "eV": {"r²SCAN": 0.46, "RPBE": 0.48, "PBEsol": 0.79}, "initial-state_part_in_r²SCAN_eV": 2.59, "final-state_part_in_r²SCAN_eV": -2.13}], "in_r²SCAN": {"bader_charge_without_and_with_the_hole_e": [-1.21, -1.19], "species'_gain_of_bader_electrons_with_the_hole": 0.67, "correction_for_the_hole's_images_already_included_eV": -0.02}}, {"line": "N 1s", "atom": "N5", "which_is": "N in C6H18N3Ti, bonded to 2 C and Ti", "atoms_like_it_with_itself": 2, "bond_lengths_ang": {"C": [1.45, 1.45], "Ti": [1.93]}, "height_over_the_clean_face's_outermost_heavy_atom_ang": 3.4, "doubt": "With a hole in every cell the work function is under 2 eV, so the species probably draws too many electrons. In one such test, putting the holes twice as far apart cut those by 30%, and the line by 0.11 eV.", "binding_energy_eV": {"r²SCAN": 397.86, "RPBE": 397.82, "PBEsol": 397.96}, "shifts": [{"from": "free Ti(NMe2)4's N bonded to 2 C and Ti", "eV": {"r²SCAN": -0.03, "RPBE": -0.04, "PBEsol": 0.29}, "initial-state_part_in_r²SCAN_eV": 1.83, "final-state_part_in_r²SCAN_eV": -1.86}], "in_r²SCAN": {"bader_charge_without_and_with_the_hole_e": [-1.23, -1.18], "species'_gain_of_bader_electrons_with_the_hole": 0.71, "range_of_the_like_atoms'_initial-state_shifts_from_this_one_eV": [0.0, 0.11], "correction_for_the_hole's_images_already_included_eV": -0.07}}, {"line": "C 1s", "atom": "C6", "which_is": "C in C6H18N3Ti, bonded to 3 H and N", "atoms_like_it_with_itself": 6, "bond_lengths_ang": {"H": [1.09, 1.1, 1.1], "N": [1.45]}, "height_over_the_clean_face's_outermost_heavy_atom_ang": 4.8, "doubt": "With a hole in every cell the work function is under 2 eV, so the species probably draws too many electrons. In one such test, putting the holes twice as far apart cut those by 30%, and the line by 0.11 eV. The hole draws much of an electron from the slab, although it lies over 4 Å above the surface. That state may be weak in a spectrum, whose main line would then lie higher.", "binding_energy_eV": {"r²SCAN": 286.07, "RPBE": 285.99, "PBEsol": 285.93}, "shifts": [{"from": "free Ti(NMe2)4's C bonded to 3 H and N (the mean of 8 such atoms, at 290.83 eV in r²SCAN, which lie from 290.77 to 290.88)", "eV": {"r²SCAN": 0.18, "RPBE": 0.14, "PBEsol": 0.46}, "initial-state_part_in_r²SCAN_eV": 1.58, "final-state_part_in_r²SCAN_eV": -1.4}], "in_r²SCAN": {"bader_charge_without_and_with_the_hole_e": [0.38, -0.75], "species'_gain_of_bader_electrons_with_the_hole": 0.71, "range_of_the_like_atoms'_initial-state_shifts_from_this_one_eV": [-0.11, 0.3], "correction_for_the_hole's_images_already_included_eV": -0.14}}, {"line": "Ni 2p3/2", "atom": "Ni7", "which_is": "surface Ni bonded to 9 Ni, and to N of the species", "atoms_like_it_with_itself": 3, "bond_lengths_ang": {"Ni": "2.41 to 2.54", "species N": [1.97]}, "height_over_the_clean_face's_outermost_heavy_atom_ang": 0.1, "doubt": "The atom has a moment, so its measured line is split by the hole's spin, and this is only about the mean of those parts.", "binding_energy_eV": {"r²SCAN": 852.22, "RPBE": 852.13, "PBEsol": 852.16}, "shifts": [{"from": "the substrate's own line", "eV": {"r²SCAN": 0.08, "RPBE": 0.06, "PBEsol": 0.05}, "initial-state_part_in_r²SCAN_eV": -0.16, "final-state_part_in_r²SCAN_eV": 0.24}], "in_r²SCAN": {"bader_charge_without_and_with_the_hole_e": [0.17, 0.28], "moment_without_and_with_the_hole_muB": [0.72, -0.01], "range_of_the_like_atoms'_initial-state_shifts_from_this_one_eV": [-0.01, 0.17], "correction_for_the_hole's_images_already_included_eV": 0.0}}, {"line": "Ni 2p3/2", "atom": "Ni8", "which_is": "surface Ni bonded to 9 Ni, and to Ti of the species", "atoms_like_it_with_itself": 2, "bond_lengths_ang": {"Ni": "2.41 to 2.50", "species Ti": [3.04]}, "height_over_the_clean_face's_outermost_heavy_atom_ang": 0.0, "doubt": "The atom has a moment, so its measured line is split by the hole's spin, and this is only about the mean of those parts.", "binding_energy_eV": {"r²SCAN": 851.89, "RPBE": 851.81, "PBEsol": 851.83}, "shifts": [{"from": "the substrate's own line", "eV": {"r²SCAN": -0.25, "RPBE": -0.27, "PBEsol": -0.28}, "initial-state_part_in_r²SCAN_eV": -0.4, "final-state_part_in_r²SCAN_eV": 0.15}], "in_r²SCAN": {"bader_charge_without_and_with_the_hole_e": [-0.09, 0.09], "moment_without_and_with_the_hole_muB": [0.67, -0.03], "range_of_the_like_atoms'_initial-state_shifts_from_this_one_eV": [0.0, 0.22], "correction_for_the_hole's_images_already_included_eV": 0.0}}], "agreement_of_the_functionals": {"shifts_whose_sign_they_agree_on": 6, "shifts_whose_sign_they_disagree_on": 0, "other_shifts_within_0.1_eV_of_zero_in_one_or_more": 2, "their_mean_span": "0.32 eV, or 88% of the shifts' mean size"}, "clean_face's_top_atoms'_binding_energies_in_r²SCAN_eV": ["Ni bonded to 9 Ni, 0.0 Å deep: 851.83", "Ni bonded to 12 Ni, 2.0 Å deep: 852.06"], "structure": {"about": "In Å, with z along the outward normal. The atoms with lines are numbered, and the rest of the species and the slab's nearest atoms follow.", "cell_ang": [[9.801, 0.0, 0.0], [-4.901, 8.488, 0.0], [0.0, 0.0, 22.0]], "atoms": ["Ti1 0.00 0.00 0.00", "N2 -3.98 3.08 -0.65", "C3 -2.99 2.58 0.30", "N4 1.98 -0.43 -0.04", "N5 -0.07 1.57 1.13", "C6 -0.70 1.62 2.44", "Ni7 -4.44 1.94 -2.19", "Ni8 0.47 1.92 -2.31", "C -5.05 3.67 0.14", "H -2.11 2.18 -0.20", "H -2.66 3.40 0.96", "H -3.42 1.79 0.93", "H -4.71 4.55 0.69", "H -5.45 2.94 0.87", "H -5.93 4.00 -0.46", "C 2.93 0.52 0.54", "C 2.36 -1.78 0.40", "H 3.96 0.25 0.25", "H 2.74 1.53 0.18", "H 2.87 0.51 1.64", "H 1.61 -2.51 0.09", "H 2.49 -1.82 1.49", "H 3.33 -2.07 -0.06", "C 0.56 2.84 0.85", "H 1.08 2.82 -0.12", "H 1.30 3.10 1.63", "H -0.17 3.65 0.80", "H -1.36 0.77 2.60", "H 0.05 1.65 3.24", "H -1.30 2.54 2.54", "C -0.25 -1.56 2.34", "N -0.92 -1.28 1.08", "C -2.20 -1.94 1.00", "H 0.65 -0.95 2.46", "H -0.91 -1.33 3.19", "H 0.04 -2.61 2.42", "H -2.67 -1.74 0.03", "H -2.10 -3.03 1.11", "H -2.87 -1.59 1.79", "Ni -5.74 4.09 -2.36", "Ni -3.25 4.04 -2.21", "Ni 1.72 -0.22 -2.06", "Ni -1.94 1.90 -2.34", "Ni -1.97 6.14 -2.33", "Ni 0.47 0.51 -4.26", "Ni -0.77 -0.19 -2.27", "Ni 2.89 1.93 -2.36", "Ni 1.67 2.63 -4.32", "Ni -0.76 4.05 -2.34", "Ni -5.64 -0.19 -2.34", "Ni 1.65 4.06 -2.36", "Ni -0.78 2.63 -4.31", "Ni -3.21 -0.19 -2.33", "Ni -4.45 0.55 -4.27", "Ni -3.23 2.64 -4.28", "Ni -6.92 6.20 -2.33", "Ni -5.67 2.63 -4.30", "Ni 0.43 -2.30 -2.34", "Ni 0.46 6.17 -2.34", "Ni 2.89 0.51 -4.28", "Ni -2.00 0.52 -4.31", "Ni 0.44 4.77 -4.33", "Ni 0.46 -3.72 -4.30"]}, "run_times": ["the ground state of a slab in VASP, in PBEsol and then RPBE and then r²SCAN (101 atoms): 7,673 s on 16 vCPUs (AMD EPYC).", "a core hole of a slab in VASP, in PBEsol and then RPBE and then r²SCAN, 8 runs (101 atoms): 5,390 to 7,935 s each on 16 vCPUs (AMD EPYC, Intel Xeon)."]}